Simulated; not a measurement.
{"formula": "Ti5Si3", "space_group": "P6_3/mcm", "property": "dilute substitutional solute", "of": {"solute": "As"}, "method": {"name": "r²SCAN supercell, relaxed in a fixed cell and corrected for its strain", "program": "dft", "known_error": "In pure non-magnetic metals, plain r²SCAN missed 22 measured heats of solution by 0.13 eV on average and up to 0.5, 32 changes of volume by 0.6 Å³ and up to 3.8, with transition metals' the worst, and 18 bindings with a vacancy by 0.07 eV and up to 0.2, and all three heats at saturation were 0.3 to 0.7 eV too high; no compound was checked."}, "notes": ["One atom of As took the place of one of Si or Ti in a supercell of 96 atoms that repeats every 10.2 Å, and the atoms were relaxed in the fixed cell. Each of three unlike sites was calculated.", "No site between the atoms was calculated. Each relaxation kept its starting symmetry, so a lower form with less would have been missed. Zero-point motion and the entropy of vibrations are left out.", "An element's sites are numbered in the order in which the structure lists them."], "values": {"replaces": "Si", "heat_of_solution_from_its_element_eV": -2.73, "chemical_potential_of_the_replaced_atom_for_that_heat_from_its_element_eV": -2.13, "heat_of_solution_at_saturation_eV": -0.04, "change_of_volume_Å3_per_solute_atom": 0.7}, "structure": {"cell": {"a": 7.445, "c": 5.112}, "sites": [["Ti", "4d", "1/3", "2/3", 0], ["Ti", "6g", 0.2506, 0, 0.25], ["Si", "6g", 0.6081, 0, 0.25]], "relaxed_in": "r²SCAN", "starting_structure": "a measured one from the Crystallography Open Database"}, "ground_state": {"method": "r²SCAN", "program": "dft", "energy_above_hull_meV_per_atom": 0, "magnetic_order": "none"}, "notes_on_the_results": {"notes": ["Its heat of solution on Si is −2.73 eV, counted from black As (space group Cmce, not its usual form), so dissolving it gives off heat. That is for the growth of the host that favours the solute most, with a chemical potential, counted from the element at 0 K, of −2.13 eV for Si, in equilibrium with solid Ti₂Si (structure by analogy). It would be 1.70 eV on Ti1 and 2.23 eV on Ti2, in the growth that favours each. At saturation the heat on Si is −0.04 eV, with chemical potentials, counted from the elements at 0 K, of −1.78 eV for As and −1.23 eV for Si, in equilibrium with solid Ti₅SiAs₂ from our own calculations. With little or no cost even then, it may dissolve far beyond the dilute limit, or form a compound that isn't listed.", "Relaxing moves the nearest atoms: 9 Ti by 0.01 Å outwards on average; 2 Si by 0.05 Å outwards on average. By the cell's stress and the host's bulk modulus, each atom of As would swell the crystal by 0.7 Å³, or 5% of a mean atom's volume. No moment was put on the solute."]}, "run_times": {"this_property": ["Choice of a supercell: 2 s on 16 vCPUs (Intel Xeon).", "r²SCAN single point, 9 runs: from 11 s (16 atoms, 900 k-points) to 7.4 min (96 atoms, 3×3×3 k-mesh, spin-polarised) on 16 vCPUs, summing to 29 min.", "r²SCAN relaxation in a fixed cell, 6 runs (96 atoms, 3×3×3 k-mesh): from 93 s (3 steps) to 5.1 min (10 steps) on 16 vCPUs (AMD EPYC), summing to 15 min.", "Together these used 12 vCPU-hours.", "Its runs, timed or not, include those on the perfect crystal, but not any shared ones behind its elements' energies and its competing phases."]}}